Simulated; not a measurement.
{"property": "adsorption energy", "adsorbate": "NF3", "adsorbate_name": "nitrogen trifluoride", "adsorbate_formula": "F3N", "surface": "Ru(0001), with a quarter layer of O in hcp hollows (2×2)", "series": ["Adsorption of fluorinating gases on Ru(0001), with a quarter layer of O in hcp hollows (2×2), changing the gas", "Adsorption of the compounds MF3 on Ru(0001), with a quarter layer of O in hcp hollows (2×2), changing the central atom M", "Adsorption of NF3 on metals with adsorbed O, changing the metal, with its usual cover of O", "Adsorption of NF3 on the metals, nitrides and oxides that meet in selective deposition, changing the surface", "Adsorption of NF3 on Ru(0001), changing how the surface is ended"], "definition": "The energy of the slab with one adsorbate, less those of the relaxed clean slab and the free adsorbate, so that a negative one means binding. It has no zero-point, thermal or spin–orbit term.", "method": "Plane-wave PAW DFT, with a dipole correction and Gaussian smearing of 0.2 eV, extrapolated to none. r²SCAN+rVV10 relaxed the slabs at a cutoff of 570 eV with a shifted 2×2 mesh, and their energies are single points with a shifted 3×3 mesh. rev-vdW-DF2 and vdW-DF2 each relaxed the lowest structure and its references again, with no search of its own (so a looser form may be lower in it) and with the slab scaled to its own lattice, at 510 eV (570 for vdW-DF2). The free adsorbate is in a box, at Γ with 0.01 eV of smearing. The DFT code's cutoffs are the middle of a smooth edge, and its single points have its search for lower electronic states. The slab's runs have no spin.", "slab": "The slab was cut from the bulk crystal, with 4 atomic layers. The lowest 2 are held at the bulk's places. Its cell has 64 Ru and 4 O, and one adsorbate on one side, which is 0.99 per nm².", "search": "The learned potential PET-MAD with D3 and another learned potential proposed poses from 208 starts and 48 further moves. DFT took a few steps in 13 trials, and went on to relax 5. The search was for the whole molecule, and didn't look for its reactions, whose products may lie much lower. Starts were put in contact, so a barrier may lie between the gas and a structure here.", "known_errors": "This sort of face wasn't checked against measurements. On others r²SCAN+rVV10 mostly bound small adsorbates too strongly, with mean errors of 23% for atoms, radicals and CO on bare metals, 31% for other molecules there and 41% on bare conducting compounds. Against the RPA on its own structures, on Cu, Ru, Mo and TiN, r²SCAN+rVV10 bound molecules more strongly by 0.42 eV on average (44%, in 38 cases), and atoms and radicals by 0.45 eV (12%, in 17). rev-vdW-DF2 did so by 21% and 13%. In 70 random cases, two searches that were at least as thorough as this one differed by over 0.05 eV in five (by up to 1.2 eV, or about 50%), and in a sixth only one of them found a minimum with the molecule whole. So a lower structure is missed in a few per cent or more. In 25 cases, 1.3 to 2 times the area moved the energy by 0.02 eV on average (1%), and 0.19 at most. On ten metallic faces two more held layers moved CO's and O's energies by 0.06 eV on average (2%), and by 0.13 at most.", "adsorption_energy_eV": {"r²SCAN+rVV10": -0.71, "rev-vdW-DF2": -0.52, "vdW-DF2": null}, "why_null": {"vdW-DF2": "It didn't keep this form in that functional. It is split into N (bonded to the surface's Ru) and 3 × F (bonded to the surface's Ru). Within the adsorbate 3 F–N bonds opened."}, "agreement": "The 2 functionals agree on the sign. They span 0.19 eV, or 27% of r²SCAN+rVV10's value.", "lower_product_from_another_start": {"about": "So in r²SCAN+rVV10 the whole adsorbate is at best metastable. The barrier to this wasn't calculated and may be high, and other products may lie lower.", "binding": "It is split into FN (bonded to the surface's Ru) and 2 × F (bonded to the surface's Ru). Within the adsorbate 2 F–N bonds opened.", "energy_from_the_same_zero_eV": {"r²SCAN+rVV10": -5.64, "rev-vdW-DF2": -5.26, "vdW-DF2": -5.08}}, "log10_of_the_desorption_rate_per_s": {"about": "Only an estimate, which takes the binding energy for the barrier. Its prefactor of 1e16 per second is assumed, and could be off by two or three powers of ten. Each 0.1 eV of error in the energy is about another, and r²SCAN+rVV10 mostly binds too strongly, so the true rate is probably higher, and may lie outside the range. A reaction may come first.", "150 °C": {"r²SCAN+rVV10": 8, "range_over_the_functionals": [8, 10]}, "300 °C": {"r²SCAN+rVV10": 10, "range_over_the_functionals": [10, 11]}}, "in_r²SCAN+rVV10": {"geometry": {"about": "A bond here is a distance within 0.4 Å of the sum of two covalent radii, or 0.3 Å with H.", "binding": "Its N is bonded to 1 Ru of the surface.", "bonds_to_the_surface": {"adsorbate N (which had bonds to 3 F) to surface Ru": {"ang": [2.19], "bond_index_ICOBI": [0.31]}}, "height_of_its_lowest_N_over_the_outermost_O_ang": 1.05, "its_most_changed_bonds_free_and_adsorbed_ang": {"F–N": [[1.381, 1.386], [1.381, 1.386], [1.381, 1.385]]}, "angles_free_and_adsorbed_deg": {"at its bonded N": [[101.6, 101.6, 101.6], [101.2, 101.2, 101.2]]}, "largest_move_in_the_slab_but_for_H_ang": {"Ru": 0.09}, "shortest_distance_to_its_periodic_images_ang": 8.65}, "parts_of_the_energy_eV": {"straining_the_slab": 0.07, "straining_the_adsorbate": 0.0, "joining_the_two_in_those_shapes": -0.78}, "rVV10's_term_within_the_whole_eV": -0.31, "bader_charges_e": {"net_on_the_adsorbate's_atoms": -0.08, "at_its_closest_bonds_before_and_after": {"adsorbate N (which had bonds to 3 F)": [0.88, 0.75], "surface Ru": [-0.01, 0.07]}}, "dipole_of_the_free_adsorbate_debye": 0.22, "work_function_clean_and_covered_eV": [5.29, 5.05], "d_band_centre_of_the_clean_site_from_the_fermi_level_eV": {"Ru": -1.64}, "vibrations": {"about": "Harmonic and unscaled. The slab is fixed. Modes against the surface are rough, and those under 100 cm⁻¹ aren't listed.", "free_per_cm": [1048, 856, 853, 647, 484, 484], "adsorbed_per_cm": [844, 758, 758, 651, 484, 484, 202, 202, 121], "change_of_zero_point_energy_on_adsorption_eV": 0.02}, "other_relaxed_structures": [{"binding": "Its F is near enough to the surface's Ru for a long or partial bond.", "closest_bonds": ["adsorbate F (which had bonds to 1 N) to surface Ru, 2.43 Å"], "energy_from_the_same_zero_eV": -0.36}], "structure": {"about": "In Å, from the slab's nearest atom, with z along the outward normal.", "cell_ang": [[10.788, 0.0, 0.0], [-5.394, 9.343, 0.0], [0.0, 0.0, 24.0]], "adsorbate": ["N 0.00 0.00 2.19", "F 0.00 -1.24 2.82", "F 1.07 0.62 2.82", "F -1.07 0.62 2.82"], "nearest_atoms_of_the_slab": ["Ru 0.00 0.00 0.00", "O -2.69 -1.56 1.14", "O 0.01 3.11 1.14", "O 2.70 -1.56 1.14", "Ru -1.27 -2.40 0.00", "Ru 1.44 2.30 0.00", "Ru 2.71 0.09 0.00", "Ru -1.43 2.30 0.00", "Ru 1.28 -2.39 0.00", "Ru -2.71 0.09 0.00"]}}, "as_the_other_functionals_relaxed_it": {"rev-vdW-DF2": {"lattice_longer_by_percent": 0.5, "bond_from_its_N_to_Ru_ang": 2.1}}, "orbital_levels_from_the_vacuum_eV": {"about": "An empty level within 1.2 eV of the vacuum is left out.", "r²SCAN+rVV10": {"free_adsorbate": {"highest_filled": -9.03}}}, "runs_below": "They are those on the slab with its adsorbate, and any that ran out of memory. The references' had like inputs, and are left out with their warnings. The first steps were stopped after six on purpose, which the DFT code can call a failure.", "run_times": ["relaxations with a learned potential, and not DFT (72 atoms): 7 s on one shared H100.", "search for poses with the learned potential PET-MAD-S 1.6.0 and D3 (72 atoms): 993 s on 16 vCPUs (Intel Xeon).", "r²SCAN+rVV10 first steps from several poses in the DFT code, 4 runs (72 atoms): 415 to 1,152 s each on 8 vCPUs (AMD EPYC, Intel Xeon).", "r²SCAN+rVV10 relaxation, 3 runs (72 atoms): 125 to 157 s each on 8 vCPUs (AMD EPYC, Intel Xeon).", "r²SCAN+rVV10 forces at displaced structures, for vibrations, in the DFT code (72 atoms): 5,518 s on 8 vCPUs (Intel Xeon).", "r²SCAN+rVV10 single point, 3 runs (72 atoms): 418 to 662 s each on 8 vCPUs (AMD EPYC, Intel Xeon).", "rev-vdW-DF2 relaxation, 2 runs (72 atoms): 121 to 355 s each on 8 vCPUs (AMD EPYC, Intel Xeon).", "rev-vdW-DF2 single point, 2 runs (72 atoms): 96 to 135 s each on 8 vCPUs (AMD EPYC, Intel Xeon).", "vdW-DF2 relaxation, 2 runs (72 atoms): 154 to 512 s each on 8 vCPUs (AMD EPYC).", "vdW-DF2 single point, 2 runs (72 atoms): 88 to 106 s each on 8 vCPUs (AMD EPYC)."]}